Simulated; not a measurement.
{"material": "Sn on AlN(000-1)", "family": "contacts to nitride semiconductors", "design": {"semiconductor": "AlN", "face": "(000-1)", "contact": "Sn"}, "name": "Sn on AlN(000-1)", "semiconductor": "AlN", "semiconductor_face": "(000-1)", "contact": "Sn", "contact_structure": "white tin", "contact_space_group": "I4_1/amd", "spin": "none, so any magnetic order is left out", "terminating_element": null, "segregated_element": null, "method": "Periodic cells of alternating semiconductor and contact, each with two interfaces and its own orientation of the contact, which takes the strain. The learned potential PET-MAD chose each cell's endings and arrangement. Our DFT code then relaxed all but the semiconductor's middle in r²SCAN (PAW, 480 eV). A barrier joins r²SCAN's Fermi level to the bulk's HSE06 band edges through the electrostatic potential in that middle, with spin–orbit coupling in the valence edge. It is the named face's, and the interface energy is the mean of that face's and the opposite one's. The interface energy is against the bulk semiconductor and the strained contact, whose strain energy is the learned potential's, at the chemical potentials given, which are in the middle of any range that is left free, and against the pure element for any added atoms. That with no reservoir has each cell at the potentials that favour it least, of those that the two crystals allow. A relaxation has settled once its forces are under 0.12 eV/Å and the next step promises under 0.03 eV, or once they are under 0.35 eV/Å and two steps have gained under 0.03 eV.", "check_against_measurements": {"summary": "This method failed its comparison with measurements on such contacts. Against published electron barriers of 13 contacts on GaN and AlN, it was 1.16 eV off (root mean square), though studies of n-type and p-type layers differ by more than that among themselves. Within one study, the difference between two contacts was 1.00 eV off, which is worse than the 0.42 eV of predicting none. AlGaN₂, BN, most compounds and interface energies are unchecked. That comparison came before the search was made to favour stoichiometric faces, and a rerun of most of its cases was still worse than predicting none. The calculated gaps of GaN and AlN are 3.15 and 5.61 eV, against a measured 3.43 (Liu et al., MRS Proceedings) and 6.02 (Physical Review B 82, 075208, 2010). So these values are this method's, and aren't known to be a real contact's.", "properties": {}}, "notes": ["with one cell, the barrier is that of the arrangement found, and another search could give a different one", "on this polar face the barrier is rough, as the potential's slope in the semiconductor's middle is followed in a straight line to the face", "every interface is clean and at 0 K; the search lets the outer 3 to 4 Å of each crystal mix, which for a reactive metal can take up most or all of the contact, as that may be only 11 Å thick", "the search is short and can miss the lowest arrangement, and the barriers have no image lowering or band bending", "the k-mesh is shifted to leave out the zone's centre, so states at a band's very edge aren't sampled; a negative barrier means that the Fermi level lies in the band, and its size is rough", "VASP supplied the band edges' small steps from the k-mesh to the true extrema, and the spin–orbit shift", "in choosing the cells, any more or less N than a stoichiometric face has was priced at whichever end of the semiconductor's range of chemical potentials favours it least", "the search could add or remove outer atoms, so the element that meets the contact needn't be the one that usually ends this face"], "electron_barrier_eV": 3.03, "hole_barrier_eV": 2.57, "hse06_band_gap_eV": 5.61, "interface_energy_J_per_m2": 1.85, "interface_energy_with_no_reservoir_J_per_m2": 1.85, "values_are": "means over the cells", "cells_without_a_result": 0, "barrier_standard_error_eV": 0.27, "barrier_standard_error_is": "from the 0.27 eV by which such a contact's cells usually scatter", "chemical_potentials_against_the_elements_eV": {"Al": -1.63, "N": -1.63, "Sn": 0.0}, "cells": [{"contact_face": "(110)", "contact_strains_percent": [4.4, -3.4], "area_angstrom2": 66.8, "formula": "Al72N72Sn44", "electron_barrier_eV": 3.03, "hole_barrier_eV": 2.57, "interface_energy_J_per_m2": 1.85, "rough_electron_barrier_at_the_opposite_face_eV": 1.91, "k_mesh": [4, 4, 1], "largest_force_eV_per_angstrom": 0.061, "relaxation_settled": true, "thickest_mixed_layer_angstrom": 0.0, "contact_atoms": 44, "contact_atoms_over_3.6_angstrom_from_the_semiconductors": 30, "structure_from_the_learned_potential": {"lattice_angstrom": [[6.212, 0.0, 0.0], [0.0, 10.759, 0.0], [-1.286, -5.156, 41.364]], "species": ["Sn", "Sn", "Sn", "Sn", "Sn", "Sn", "Sn", "Sn", "Sn", "Sn", "Sn", "Sn", "Al", "Al", "Al", "Al", "Al", "Al", "Al", "Al", "N", "N", "N", "N", "N", "N", "N", "N", "Al", "Al", "Al", "Al", "Al", "Al", "Al", "Al", "N", "N", "N", "N", "N", "N", "N", "N", "Al", "Al", "Al", "Al", "Al", "Al", "Al", "Al", "N", "N", "N", "N", "N", "N", "N", "N", "Al", "Al", "Al", "Al", "Al", "Al", "Al", "Al", "N", "N", "N", "N", "N", "N", "N", "N", "Al", "Al", "Al", "Al", "Al", "Al", "Al", "Al", "N", "N", "N", "N", "N", "N", "N", "N", "Al", "Al", "Al", "Al", "Al", "Al", "Al", "Al", "N", "N", "N", "N", "N", "N", "N", "N", "Al", "Al", "Al", "Al", "Al", "Al", "Al", "Al", "N", "N", "N", "N", "N", "N", "N", "N", "Al", "Al", "Al", "Al", "Al", "Al", "Al", "Al", "N", "N", "N", "N", "N", "N", "N", "N", "Al", "Al", "Al", "Al", "Al", "Al", "Al", "Al", "N", "N", "N", "N", "N", "N", "N", "N", "Sn", "Sn", "Sn", "Sn", "Sn", "Sn", "Sn", "Sn", "Sn", "Sn", "Sn", "Sn", "Sn", "Sn", "Sn", "Sn", "Sn", "Sn", "Sn", "Sn", "Sn", "Sn", "Sn", "Sn", "Sn", "Sn", "Sn", "Sn", "Sn", "Sn", "Sn", "Sn"], "cartesian_positions_angstrom": [[4.593, 7.722, -15.848], [3.329, 3.638, -15.436], [5.769, 1.258, -15.634], [0.888, 5.786, -15.41], [1.856, 9.94, -15.521], [3.195, 5.59, -13.066], [1.378, 8.012, -13.15], [4.725, 8.191, -13.011], [3.14, 10.602, -12.966], [5.996, 4.626, -12.935], [2.168, 2.588, -12.949], [5.608, 1.545, -12.748], [3.113, 5.382, -10.245], [6.189, 0.06, -10.217], [0.005, 5.351, -10.241], [1.542, 8.074, -10.277], [4.682, 2.671, -10.197], [3.077, 10.738, -10.207], [4.654, 8.069, -10.211], [1.603, 2.687, -10.202], [6.208, 9.002, -9.712], [0.031, 3.558, -9.648], [1.546, 0.898, -9.643], [1.548, 6.279, -9.695], [4.673, 6.275, -9.68], [3.148, 3.6, -9.652], [4.616, 0.886, -9.621], [3.092, 8.943, -9.665], [6.212, 8.975, -7.751], [1.551, 6.278, -7.755], [4.664, 6.275, -7.744], [1.55, 0.896, -7.717], [0.012, 3.581, -7.722], [3.12, 3.594, -7.723], [4.647, 0.893, -7.704], [3.097, 8.958, -7.736], [1.568, 2.69, -7.174], [1.543, 8.067, -7.191], [4.662, 8.071, -7.197], [0.004, 5.378, -7.188], [6.208, -0.002, -7.177], [3.107, 5.39, -7.186], [4.666, 2.69, -7.169], [3.097, 10.747, -7.169], [0.003, 5.381, -5.263], [1.549, 8.067, -5.265], [-0.0, -0.002, -5.255], [1.558, 2.691, -5.254], [3.106, 5.384, -5.262], [4.662, 8.069, -5.267], [3.103, 10.753, -5.252], [4.663, 2.691, -5.251], [4.66, 6.277, -4.697], [6.21, 8.965, -4.694], [4.656, 0.895, -4.693], [6.216, 3.588, -4.692], [1.553, 6.276, -4.694], [3.105, 8.958, -4.696], [1.552, 0.896, -4.692], [3.109, 3.59, -4.693], [4.659, 6.276, -2.781], [6.212, 8.966, -2.781], [4.659, 0.897, -2.781], [6.212, 3.586, -2.781], [1.553, 6.276, -2.781], [3.106, 8.966, -2.781], [1.553, 0.897, -2.781], [3.106, 3.586, -2.781], [0.0, 5.38, -2.193], [1.553, 8.069, -2.193], [0.0, 0.0, -2.193], [1.553, 2.69, -2.193], [3.106, 5.38, -2.193], [4.659, 8.069, -2.193], [3.106, 10.759, -2.193], [4.659, 2.69, -2.193], [0.0, 5.38, -0.294], [1.553, 8.069, -0.294], [0.0, 0.0, -0.294], [1.553, 2.69, -0.294], [3.106, 5.38, -0.294], [4.659, 8.069, -0.294], [3.106, 10.759, -0.294], [4.659, 2.69, -0.294], [4.659, 6.276, 0.294], [6.212, 8.966, 0.294], [4.659, 0.897, 0.294], [6.212, 3.586, 0.294], [1.553, 6.276, 0.294], [3.106, 8.966, 0.294], [1.553, 0.897, 0.294], [3.106, 3.586, 0.294], [4.659, 6.276, 2.193], [6.212, 8.966, 2.193], [4.659, 0.897, 2.193], [6.212, 3.586, 2.193], [1.553, 6.276, 2.193], [3.106, 8.966, 2.193], [1.553, 0.897, 2.193], [3.106, 3.586, 2.193], [0.0, 5.38, 2.781], [1.553, 8.069, 2.781], [0.0, 0.0, 2.781], [1.553, 2.69, 2.781], [3.106, 5.38, 2.781], [4.659, 8.069, 2.781], [3.106, 10.759, 2.781], [4.659, 2.69, 2.781], [0.005, 5.388, 4.676], [1.553, 8.071, 4.682], [-0.002, -0.006, 4.676], [1.558, 2.687, 4.67], [3.108, 5.385, 4.674], [4.658, 8.07, 4.682], [3.101, 10.756, 4.676], [4.663, 2.69, 4.676], [4.658, 6.276, 5.285], [6.21, 8.964, 5.292], [4.655, 0.889, 5.265], [6.222, 3.593, 5.254], [1.559, 6.28, 5.288], [3.104, 8.965, 5.286], [1.546, 0.893, 5.28], [3.106, 3.591, 5.261], [0.027, 3.602, 7.135], [3.108, 3.592, 7.145], [4.649, 0.886, 7.152], [3.101, 8.968, 7.182], [1.538, 0.89, 7.177], [4.656, 6.275, 7.183], [1.565, 6.281, 7.186], [6.204, 8.967, 7.192], [4.681, 2.699, 7.678], [1.564, 2.689, 7.754], [0.007, 5.387, 7.767], [3.096, 0.002, 7.782], [4.65, 8.066, 7.795], [1.55, 8.073, 7.798], [6.188, 0.003, 7.8], [3.111, 5.364, 7.804], [4.722, 2.72, 9.517], [1.584, 2.684, 9.648], [0.022, 5.39, 9.657], [3.084, 0.021, 9.68], [4.647, 8.065, 9.689], [1.553, 8.077, 9.693], [6.149, 0.026, 9.71], [3.123, 5.322, 9.717], [0.038, 3.598, 10.199], [4.598, 0.988, 10.264], [1.508, 0.899, 10.258], [4.668, 6.261, 10.272], [1.575, 6.268, 10.272], [3.171, 3.496, 10.264], [6.196, 8.972, 10.281], [3.104, 8.988, 10.285], [3.822, 2.19, 12.039], [0.122, 3.586, 12.434], [4.637, 6.182, 12.472], [3.112, 9.036, 12.502], [6.136, 8.952, 12.494], [1.574, 6.288, 12.49], [1.337, 0.864, 12.505], [3.926, 10.21, 15.523], [2.676, 5.851, 15.544], [5.202, 3.747, 15.536], [0.181, 8.066, 15.58], [1.42, 1.516, 15.626], [2.941, 3.236, 17.486], [4.127, 7.573, 17.484], [5.357, 1.075, 17.55], [0.433, 5.362, 17.524], [1.697, 9.676, 17.509], [1.404, 7.332, 19.606], [2.562, 0.911, 19.591], [3.919, 5.199, 19.586], [5.15, 9.458, 19.656], [6.398, 3.011, 19.598], [4.524, 1.867, 21.638], [5.737, 6.374, 21.779], [0.846, -0.23, 21.84], [2.059, 4.142, 21.721], [3.27, 8.337, 21.764], [2.187, 6.401, 23.835], [3.571, -0.06, 23.742], [4.676, 4.226, 23.574], [5.989, 8.659, 23.969], [0.946, 2.211, 23.761]]}, "structure_relaxed_in_r2scan": {"lattice_angstrom": [[6.212, 0.0, 0.0], [0.0, 10.759, 0.0], [-1.253, -5.225, 41.355]], "species": ["Sn", "Sn", "Sn", "Sn", "Sn", "Sn", "Sn", "Sn", "Sn", "Sn", "Sn", "Sn", "Al", "Al", "Al", "Al", "Al", "Al", "Al", "Al", "N", "N", "N", "N", "N", "N", "N", "N", "Al", "Al", "Al", "Al", "Al", "Al", "Al", "Al", "N", "N", "N", "N", "N", "N", "N", "N", "Al", "Al", "Al", "Al", "Al", "Al", "Al", "Al", "N", "N", "N", "N", "N", "N", "N", "N", "Al", "Al", "Al", "Al", "Al", "Al", "Al", "Al", "N", "N", "N", "N", "N", "N", "N", "N", "Al", "Al", "Al", "Al", "Al", "Al", "Al", "Al", "N", "N", "N", "N", "N", "N", "N", "N", "Al", "Al", "Al", "Al", "Al", "Al", "Al", "Al", "N", "N", "N", "N", "N", "N", "N", "N", "Al", "Al", "Al", "Al", "Al", "Al", "Al", "Al", "N", "N", "N", "N", "N", "N", "N", "N", "Al", "Al", "Al", "Al", "Al", "Al", "Al", "Al", "N", "N", "N", "N", "N", "N", "N", "N", "Al", "Al", "Al", "Al", "Al", "Al", "Al", "Al", "N", "N", "N", "N", "N", "N", "N", "N", "Sn", "Sn", "Sn", "Sn", "Sn", "Sn", "Sn", "Sn", "Sn", "Sn", "Sn", "Sn", "Sn", "Sn", "Sn", "Sn", "Sn", "Sn", "Sn", "Sn", "Sn", "Sn", "Sn", "Sn", "Sn", "Sn", "Sn", "Sn", "Sn", "Sn", "Sn", "Sn"], "cartesian_positions_angstrom": [[4.645, 7.604, -15.938], [3.38, 3.712, -15.381], [5.805, 1.231, -15.62], [1.064, 5.865, -15.328], [1.837, 9.989, -15.518], [3.172, 5.531, -12.96], [1.32, 8.11, -13.128], [4.639, 8.173, -13.054], [3.101, 10.625, -12.958], [5.978, 4.72, -12.976], [2.107, 2.583, -12.971], [5.573, 1.542, -12.75], [3.113, 5.383, -10.238], [6.191, 0.063, -10.28], [0.004, 5.356, -10.282], [1.537, 8.07, -10.31], [4.684, 2.666, -10.253], [3.081, 10.742, -10.225], [4.651, 8.066, -10.278], [1.6, 2.682, -10.244], [6.203, 9.002, -9.722], [0.028, 3.566, -9.658], [1.545, 0.897, -9.644], [1.544, 6.279, -9.684], [4.677, 6.278, -9.672], [3.147, 3.594, -9.652], [4.622, 0.886, -9.621], [3.09, 8.941, -9.672], [6.208, 8.978, -7.786], [1.548, 6.279, -7.769], [4.667, 6.277, -7.763], [1.548, 0.895, -7.741], [0.01, 3.58, -7.751], [3.122, 3.588, -7.744], [4.648, 0.892, -7.73], [3.098, 8.956, -7.762], [1.565, 2.69, -7.168], [1.54, 8.07, -7.186], [4.663, 8.072, -7.188], [0.003, 5.376, -7.176], [6.208, -0.003, -7.168], [3.107, 5.387, -7.182], [4.669, 2.688, -7.161], [3.096, 10.746, -7.164], [0.002, 5.379, -5.27], [1.548, 8.069, -5.275], [-0.001, -0.004, -5.264], [1.557, 2.691, -5.263], [3.106, 5.384, -5.271], [4.66, 8.07, -5.276], [3.102, 10.754, -5.263], [4.662, 2.691, -5.26], [4.66, 6.278, -4.689], [6.21, 8.964, -4.685], [4.657, 0.895, -4.685], [6.215, 3.588, -4.684], [1.553, 6.278, -4.688], [3.104, 8.961, -4.688], [1.551, 0.897, -4.684], [3.109, 3.591, -4.685], [4.659, 6.276, -2.781], [6.212, 8.966, -2.781], [4.659, 0.897, -2.781], [6.212, 3.586, -2.781], [1.553, 6.276, -2.781], [3.106, 8.966, -2.781], [1.553, 0.897, -2.781], [3.106, 3.586, -2.781], [0.0, 5.38, -2.193], [1.553, 8.069, -2.193], [0.0, 0.0, -2.193], [1.553, 2.69, -2.193], [3.106, 5.38, -2.193], [4.659, 8.069, -2.193], [3.106, 10.759, -2.193], [4.659, 2.69, -2.193], [0.0, 5.38, -0.294], [1.553, 8.069, -0.294], [0.0, 0.0, -0.294], [1.553, 2.69, -0.294], [3.106, 5.38, -0.294], [4.659, 8.069, -0.294], [3.106, 10.759, -0.294], [4.659, 2.69, -0.294], [4.659, 6.276, 0.294], [6.212, 8.966, 0.294], [4.659, 0.897, 0.294], [6.212, 3.586, 0.294], [1.553, 6.276, 0.294], [3.106, 8.966, 0.294], [1.553, 0.897, 0.294], [3.106, 3.586, 0.294], [4.659, 6.276, 2.193], [6.212, 8.966, 2.193], [4.659, 0.897, 2.193], [6.212, 3.586, 2.193], [1.553, 6.276, 2.193], [3.106, 8.966, 2.193], [1.553, 0.897, 2.193], [3.106, 3.586, 2.193], [0.0, 5.38, 2.781], [1.553, 8.069, 2.781], [0.0, 0.0, 2.781], [1.553, 2.69, 2.781], [3.106, 5.38, 2.781], [4.659, 8.069, 2.781], [3.106, 10.759, 2.781], [4.659, 2.69, 2.781], [0.003, 5.386, 4.685], [1.551, 8.07, 4.69], [-0.004, -0.005, 4.684], [1.556, 2.685, 4.68], [3.106, 5.382, 4.682], [4.657, 8.069, 4.69], [3.099, 10.756, 4.685], [4.662, 2.689, 4.686], [4.658, 6.276, 5.274], [6.209, 8.964, 5.281], [4.654, 0.89, 5.259], [6.221, 3.592, 5.248], [1.558, 6.279, 5.277], [3.104, 8.965, 5.276], [1.546, 0.892, 5.273], [3.106, 3.589, 5.254], [0.027, 3.597, 7.142], [3.108, 3.586, 7.152], [4.647, 0.884, 7.159], [3.099, 8.966, 7.183], [1.535, 0.887, 7.184], [4.655, 6.271, 7.184], [1.564, 6.278, 7.189], [6.202, 8.965, 7.194], [4.682, 2.695, 7.67], [1.564, 2.685, 7.737], [0.006, 5.384, 7.748], [3.094, -0.002, 7.764], [4.648, 8.063, 7.772], [1.549, 8.071, 7.775], [6.185, -0.002, 7.782], [3.11, 5.361, 7.781], [4.72, 2.716, 9.526], [1.582, 2.68, 9.649], [0.02, 5.387, 9.653], [3.078, 0.017, 9.681], [4.644, 8.062, 9.682], [1.548, 8.078, 9.685], [6.145, 0.021, 9.712], [3.125, 5.321, 9.712], [0.04, 3.596, 10.177], [4.593, 0.982, 10.24], [1.503, 0.892, 10.227], [4.669, 6.262, 10.242], [1.576, 6.27, 10.23], [3.169, 3.499, 10.234], [6.192, 8.968, 10.251], [3.101, 8.982, 10.262], [3.818, 2.193, 12.062], [0.112, 3.58, 12.443], [4.646, 6.212, 12.473], [3.104, 9.004, 12.504], [6.115, 8.907, 12.505], [1.608, 6.282, 12.464], [1.335, 0.869, 12.511], [3.992, 10.173, 15.541], [2.678, 5.786, 15.511], [5.241, 3.623, 15.567], [0.187, 8.067, 15.609], [1.39, 1.389, 15.667], [2.828, 3.319, 17.384], [4.047, 7.592, 17.458], [5.224, 1.175, 17.613], [0.381, 5.434, 17.459], [1.663, 9.712, 17.518], [1.386, 7.36, 19.586], [2.604, 0.933, 19.612], [4.016, 5.192, 19.54], [5.236, 9.437, 19.643], [6.506, 3.017, 19.605], [4.611, 1.798, 21.637], [5.723, 6.394, 21.782], [0.896, -0.118, 21.912], [2.047, 4.316, 21.694], [3.315, 8.282, 21.725], [2.185, 6.511, 23.848], [3.598, -0.16, 23.606], [4.644, 4.169, 23.47], [6.008, 8.676, 23.96], [0.93, 2.366, 23.703]]}}], "run_times": ["structure search with the learned potential PET-MAD (188 atoms): 735 s on 16 vCPUs (AMD EPYC).", "r²SCAN relaxation in our DFT code (188 atoms): 259 s on 16 vCPUs (AMD EPYC).", "r²SCAN single point in our DFT code (188 atoms): 975 s on 16 vCPUs (AMD EPYC)."]}